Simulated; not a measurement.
{"formula": "Y2Bi2O7", "space_group": "Cm", "property": "infrared spectrum", "method": {"name": "r²SCAN, from the harmonic vibrations at Γ and the Born charges", "program": "dft", "known_error": "In our tests of r²SCAN on 200 measured infrared and Raman lines of 41 crystals, half of the frequencies were within 1.6% and nine in ten within 7%, soft ones worst, but no intensity was compared with a measurement."}, "notes": ["By symmetry, the optical modes are 17A′ + 13A″, seen in both Raman and infrared spectra.", "Only a few kinds of bond are examined in naming a mode's motion, so it may also stretch others.", "The lines are at their harmonic, transverse frequencies. Stability away from Γ wasn't calculated. Intensities are areas, averaged over directions and for a mole of the formula as it's written. A relative one has the largest as 100. Brackets give the direction of the field that is absorbed. Only the main shares of the kinetic energy are given.", "r²SCAN can greatly overstate the polar distortion of a salt of Pb or Bi, and the frequencies and the static permittivity may then be well off.", "The values leave out spin–orbit coupling.", "The remaining notes are on the crystal's structure and ground state.", "The gap in r²SCAN is typically 20 to 30% too narrow, by our tests."], "caution": "Some of these results are doubtful; see the notes after them.", "values": {"infrared_active_lines": 30, "strongest_line_cm-1": 412, "its_intensity_km_per_mol": 1074, "total_intensity_km_per_mol": 9194, "highest_polar_longitudinal_frequency_cm-1": 645, "lines": [{"frequency_cm-1": 31, "symmetry": "A″ (∥ b)", "relative_intensity": 14, "raman_active": true, "kinetic_energy": "Bi 57%, O 41%"}, {"frequency_cm-1": 80, "symmetry": "A′ (⊥ b)", "relative_intensity": 16, "raman_active": true, "kinetic_energy": "Bi 70%, Y 17%"}, {"frequency_cm-1": 102, "symmetry": "A″ (∥ b)", "relative_intensity": 15, "raman_active": true, "kinetic_energy": "O 41%, Bi 37%, Y 23%"}, {"frequency_cm-1": 111, "symmetry": "A′ (⊥ b)", "relative_intensity": 2, "raman_active": true, "kinetic_energy": "Bi 71%, O 16%"}, {"frequency_cm-1": 136, "symmetry": "A′ (⊥ b)", "relative_intensity": 2, "raman_active": true, "kinetic_energy": "Y 38%, Bi 36%, O 26%"}, {"frequency_cm-1": 155, "symmetry": "A″ (∥ b)", "relative_intensity": 8, "raman_active": true, "kinetic_energy": "Y 85%"}, {"frequency_cm-1": 166, "symmetry": "A″ (∥ b)", "relative_intensity": 22, "raman_active": true, "kinetic_energy": "Y 64%, O 24%"}, {"frequency_cm-1": 170, "symmetry": "A′ (⊥ b)", "relative_intensity": 14, "raman_active": true, "kinetic_energy": "O 60%, Y 22%, Bi 18%"}, {"frequency_cm-1": 195, "symmetry": "A″ (∥ b)", "relative_intensity": 1, "raman_active": true, "kinetic_energy": "O 84%"}, {"frequency_cm-1": 197, "symmetry": "A′ (⊥ b)", "relative_intensity": 35, "raman_active": true, "kinetic_energy": "Y 52%, O 34%"}, {"frequency_cm-1": 217, "symmetry": "A′ (⊥ b)", "relative_intensity": 22, "raman_active": true, "kinetic_energy": "Y 51%, O 26%, Bi 23%"}, {"frequency_cm-1": 221, "symmetry": "A″ (∥ b)", "relative_intensity": 8, "raman_active": true, "kinetic_energy": "O 54%, Y 44%"}, {"frequency_cm-1": 239, "symmetry": "A′ (⊥ b)", "relative_intensity": 59, "raman_active": true, "kinetic_energy": "O 70%, Bi 18%"}, {"frequency_cm-1": 260, "symmetry": "A′ (⊥ b)", "relative_intensity": 77, "raman_active": true, "kinetic_energy": "O 70%, Y 28%"}, {"frequency_cm-1": 280, "symmetry": "A″ (∥ b)", "relative_intensity": 11, "raman_active": true, "kinetic_energy": "O 74%, Y 17%"}, {"frequency_cm-1": 283, "symmetry": "A′ (⊥ b)", "relative_intensity": 13, "raman_active": true, "kinetic_energy": "O 95%"}, {"frequency_cm-1": 298, "symmetry": "A″ (∥ b)", "relative_intensity": 1, "raman_active": true, "kinetic_energy": "O 78%, Y 15%"}, {"frequency_cm-1": 327, "symmetry": "A′ (⊥ b)", "relative_intensity": 32, "raman_active": true, "kinetic_energy": "O 83%"}, {"frequency_cm-1": 373, "symmetry": "A″ (∥ b)", "relative_intensity": 60, "raman_active": true, "kinetic_energy": "O 91%"}, {"frequency_cm-1": 382, "symmetry": "A″ (∥ b)", "relative_intensity": 64, "raman_active": true, "kinetic_energy": "O 93%"}, {"frequency_cm-1": 389, "symmetry": "A′ (⊥ b)", "relative_intensity": 61, "raman_active": true, "kinetic_energy": "O 93%", "motion": "stretches Bi–O"}, {"frequency_cm-1": 412, "symmetry": "A′ (⊥ b)", "relative_intensity": 100, "raman_active": true, "kinetic_energy": "O 96%", "motion": "stretches Bi–O"}, {"frequency_cm-1": 477, "symmetry": "A′ (⊥ b)", "relative_intensity": 57, "raman_active": true, "kinetic_energy": "O 96%", "motion": "stretches Bi–O"}, {"frequency_cm-1": 511, "symmetry": "A″ (∥ b)", "relative_intensity": 60, "raman_active": true, "kinetic_energy": "O 98%", "motion": "stretches Bi–O"}, {"frequency_cm-1": 547, "symmetry": "A′ (⊥ b)", "relative_intensity": 46, "raman_active": true, "kinetic_energy": "O 95%", "motion": "stretches Bi–O"}, {"frequency_cm-1": 552, "symmetry": "A″ (∥ b)", "relative_intensity": 2, "raman_active": true, "kinetic_energy": "O 98%"}, {"frequency_cm-1": 574, "symmetry": "A′ (⊥ b)", "relative_intensity": 32, "raman_active": true, "kinetic_energy": "O 97%", "motion": "stretches Bi–O"}, {"frequency_cm-1": 601, "symmetry": "A′ (⊥ b)", "relative_intensity": 6, "raman_active": true, "kinetic_energy": "O 99%", "motion": "stretches Bi–O"}, {"frequency_cm-1": 605, "symmetry": "A″ (∥ b)", "relative_intensity": 11, "raman_active": true, "kinetic_energy": "O 97%", "motion": "stretches Bi–O"}, {"frequency_cm-1": 624, "symmetry": "A′ (⊥ b)", "relative_intensity": 3, "raman_active": true, "kinetic_energy": "O 99%", "motion": "stretches Bi–O"}]}, "structure": {"cell": {"a": 7.387, "b": 8.129, "c": 5.318, "beta": 96.14}, "sites": [["Y", "4b", 0, 0.2359, 0], ["Bi", "2a", 0.2248, 0, 0.5027], ["Bi", "2a", 0.7373, 0, 0.5279], ["O", "2a", 0.0187, 0, 0.7469], ["O", "2a", 0.4362, 0, 0.7855], ["O", "2a", 0.9793, 0, 0.25], ["O", "4b", 0.2319, 0.2996, 0.7819], ["O", "4b", 0.2924, 0.1912, 0.278]], "relaxed_in": "r²SCAN", "starting_structure": "a calculated one from the Alexandria database"}, "ground_state": {"method": "r²SCAN", "program": "dft", "energy_above_hull_meV_per_atom": 79, "magnetic_order": "none"}, "notes_on_the_results": {"notes": ["The Born charges, as means over directions and each element's atoms, are 4.06 for Y, 4.23 for Bi and −2.37 for O. A line's dipole needn't follow from the mean Born charges, since their principal values run from 2.53 to 4.94 for Bi and from −3.50 to −1.63 for O.", "The polar mode at 31 cm⁻¹ is so soft that a small error in the forces would move it far.", "In this method a strain lowers the structure's energy, so it is mechanically unstable, and these values are for it undistorted."]}, "run_times": {"this_property": ["r²SCAN DFPT Γ-point phonons, permittivity and Born charges with their ground state (11 atoms, 96 k-points, further k-points of its own for the field's response): 37 s on 16 vCPUs (AMD EPYC).", "r²SCAN DFPT Γ-point phonons with their ground state (11 atoms, 392 k-points): 87 s on 16 vCPUs (AMD EPYC).", "Together these used 33 vCPU-minutes."]}}